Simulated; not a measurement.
{"formula": "CuPdCl6", "space_group": "C2/m", "property": "magnetic ground state among collinear orders", "method": {"name": "r²SCAN+rVV10", "program": "dft", "known_error": "On insulators without a U in our tests, it told rightly whether a magnet has a net moment or is an antiferromagnet in 124 of 135, missed measured ordered moments by 0.4 μB on average, and gave an order to 9 of 22 that really have none. Its competing phases and elements may have used any of our builds. Put on one zero, their energies agreed within 0.13 meV per atom in nine of ten, but about one magnetic run in fifty ended in another state."}, "notes": ["The moments are spins alone, and a site's is that within a sphere whose radius is about 0.4 of its atom's shortest bond.", "A label such as Cl2 counts that element's sites, in the structure's order.", "r²SCAN binds monovalent Cu in halides too weakly against divalent Cu and the metal, by 0.3 to 0.5 eV for each Cu atom in our tests against measurement. So it makes the real CuCl, CuBr and CuI unstable, and halides with less Cu too stable.", "Without a U, the gap in r²SCAN+rVV10 of a compound with moments on an open d shell can be several times too narrow."], "caution": "Some of these results are doubtful; see the notes after them.", "structure": {"cell": {"a": 6.062, "b": 10.073, "c": 6.059, "beta": 111.82}, "sites": [["Cu", "2a", 0, 0, 0], ["Pd", "2d", 0, 0.5, 0.5], ["Cl", "4i", 0.2676, 0, 0.7332], ["Cl", "8j", 0.2457, 0.156, 0.2461]], "relaxed_in": "r²SCAN+rVV10", "starting_structure": "a calculated one from the Alexandria database"}, "values": {"magnetic_order": "antiferromagnetic", "kind_of_order_is_decided_in_this_method": true, "net_moment_μB_per_formula_unit": 0.0, "site_moments_μB": {"Cu": [0.56, -0.56], "Cl2": [0.1, -0.1]}, "list_of_orders": [{"order": "the ground state's order (spins opposed in half of the Cu–Cu pairs at 5.88 Å and half at 6.06 Å)", "energy_meV_per_magnetic_atom": -11.1}, {"order": "spins opposed in none of the Cu–Cu pairs at 5.88 Å and half at 6.06 Å", "energy_meV_per_magnetic_atom": -10.8}, {"order": "spins opposed in all of the Cu–Cu pairs at 5.88 Å and half at 6.06 Å", "energy_meV_per_magnetic_atom": -9.8}, {"order": "spins opposed in half of the Cu–Cu pairs at 5.88 Å and all at 6.06 Å", "energy_meV_per_magnetic_atom": -1.0}, {"order": "parallel spins", "energy_meV_per_magnetic_atom": 0}]}, "ground_state": {"method": "r²SCAN+rVV10", "program": "dft", "energy_above_hull_meV_per_atom": 17}, "notes_on_the_results": {"notes": ["By their coarse meshes of k-points, the list's energies can be several meV off.", "Spins are opposed in half of the Cu–Cu pairs at 5.88 Å and in half at 6.06 Å. The spins form alternating (110) layers, 4.9 Å apart.", "This is the lowest state found from 11 collinear starts. The list's distances and energies, per Cu, are from rougher runs with fewer k-points, on the structure relaxed from parallel spins. With the two compared states relaxed and with the full k-points, this state lies 11.2 meV per Cu below parallel spins. The list leaves out further states, from +0.3 up."]}}